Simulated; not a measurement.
{"formula": "Mg2Zn3Ge", "space_group": "R-3m", "property": "Bader charges", "method": {"name": "r²SCAN, with Bader's analysis of the density", "program": "our DFT code", "known_error": "In our tests on over 100 crystals, our DFT code's and VASP's mean charges of an element differed by 0.01 e in the median, and by about 0.3 e at most, in perchlorates, where our DFT code's match a calculation with all the electrons."}, "notes": ["A Bader charge is not an oxidation state: in a salt it's usually smaller, and in an alloy it also counts how the atoms share the space.", "Our own script averages the atoms' charges, and gives any maximum of the density on a bond between two like atoms of a non-metal or metalloid to those atoms.", "Electrons between the atoms, as in an electride, count as an atom's unless the density has a maximum there."], "values": {"mean_charges_e": {"Mg": 1.56, "Zn": -0.54, "Ge": -1.49}, "mean_basin_volumes_Å3": {"Mg": 7.0, "Zn": 19.6, "Ge": 30.3}}, "structure": {"cell": {"a": 5.033, "c": 14.06}, "sites": [["Mg", "6c", 0, 0, 0.3859], ["Zn", "9d", 0.5, 0, 0.5], ["Ge", "3a", 0, 0, 0]], "relaxed_in": "r²SCAN", "starting_structure": "a calculated one from the Alexandria database"}, "ground_state": {"method": "r²SCAN", "program": "our DFT code", "energy_above_hull_meV_per_atom": 128, "magnetic_order": "none"}, "run_times": {"this_property": ["Our DFT code, r²SCAN single point with Bader charges (6 atoms, 1,024 k-points): 14 s on 4 vCPUs (AMD EPYC)."]}}